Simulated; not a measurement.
{"formula": "GeO2", "space_group": "Ima2", "property": "relaxed structure and formation energy", "method": {"name": "r²SCAN", "program": "dft", "known_error": "On oxides and halides in our tests, it missed measured formation enthalpies by 0.07 eV per atom and volumes by 1% on average. Its competing phases and elements may have used any of our builds. Put on one zero, their energies agreed within 0.13 meV per atom in nine of ten, but about one magnetic run in fifty ended in another state."}, "notes": ["A learned potential took the relaxation's first steps, and DFT finished it. No distortion of lower symmetry was looked for, except any that an order of spins or orbitals brings, so the crystal may be unstable against one.", "The hull is built from a list of measured and predicted phases of these elements, in the same method. Most of those were relaxed by a learned potential and then loosely by DFT, which in a few left the potential's cell as it was.", "A label such as O1 counts that element's sites, in the structure's order.", "The formation energy is relative to diamond Ge and O₂ molecules.", "The gap in r²SCAN is typically 20 to 30% too narrow, by our tests."], "structure": {"cell": {"a": 10.893, "b": 8.327, "c": 5.086}, "sites": [["Ge", "8c", 0.105, 0.139, 0], ["O", "4a", 0, 0, 0.1136], ["O", "4b", 0.25, 0.0585, 0.0655], ["O", "8c", 0.0853, 0.1785, 0.6659]], "relaxed_in": "r²SCAN", "before_relaxation": {"source": "a calculated one from the Alexandria database", "space_group": "Ima2", "cell": {"a": 10.987, "b": 8.399, "c": 5.165}, "sites": [["Ge", "8c", 0.1049, 0.1392, 0], ["O", "4a", 0, 0, 0.115], ["O", "4b", 0.25, 0.0564, 0.0646], ["O", "8c", 0.0846, 0.1784, 0.6672]]}}, "values": {"formation_energy_eV_per_atom": -1.722, "energy_above_hull_meV_per_atom": 96, "cohesive_energy_eV_per_atom": 4.91, "band_gap_eV": 4.44, "gap_is_direct": false, "least_direct_gap_eV": 4.63, "density_g_per_cm3": 3.01, "volume_Å3_per_atom": 19.22, "magnetic_order": "none", "dimensions_of_bonding": 3, "is_polar": true, "nearest_neighbours_Å": {"Ge–O": 1.73}, "neighbours": {"Ge": "4 O (1 at 1.73, 1 at 1.74 and 2 at 1.75 Å) [GeO₄ tetrahedron]", "O1": "2 Ge at 1.73 Å (141° apart)", "O2": "2 Ge at 1.75 Å (129° apart)", "O3": "2 Ge at 1.74 and 1.75 Å (128° apart)"}, "shortest_distances_of_other_pairs_Å": {"Ge–Ge": 3.14}, "lowest_mixture_of_other_formulas": [{"formula": "Ge7O16", "space_group": "P-43m", "share_of_atoms": 0.697, "formation_energy_eV_per_atom": -1.255, "structure_is_from": "the Materials Project"}, {"formula": "Ge2O3", "space_group": "R-3", "share_of_atoms": 0.303, "formation_energy_eV_per_atom": -1.557, "structure_is_from": "OQMD"}], "energy_above_that_mixture_meV_per_atom": -376}, "measured": ["Measured on GeO2 (rutile, P42/mnm): band gap 4.6 eV (single crystal, spectroscopic ellipsometry).", "Measured on GeO2 (rutile, P42/mnm): band gap 4.68 eV.", "Measured on GeO2 (rutile, P42/mnm): band gap 4.68 eV (10 K, optical absorption).", "Measured on GeO2 (phase not stated): cohesive energy 5.01 eV per atom (heats of formation).", "Measured on GeO2 (phase not stated): cohesive energy 340.9 kcal/mol (atomization energy per formula unit).", "Measured on GeO2 (amorphous): density 3.647 g/cm³.", "Measured on GeO2 (rutile structure, P42/mnm): density 6.279 g/cm³ (298 K).", "Measured on GeO2 (amorphous): density 3.604 g/cm³.", "Measured on GeO2 (quartz type, P3121): formation enthalpy -131.7 kcal/mol.", "Measured on GeO2 (phase not stated): formation enthalpy -580 kJ/mol (298 K).", "Measured on GeO2 (hexagonal, P3121): formation enthalpy -551 kJ/mol (298 K).", "Measured on GeO2 (amorphous): optical gap 5.6 eV (absorption edge, fused glass).", "Measured on GeO2 (rutile, P42/mnm): optical gap 5.35 eV (direct-allowed transition).", "Measured on GeO2 (P42/mnm): volume 9.21 Å³/atom (diffraction).", "Measured on GeO2 (P42/mnm): volume 9.26 Å³/atom (diffraction)."], "notes_on_the_results": {"notes": ["Through its 4 O, Ge shares corners with 4 Ge (Ge–O–Ge 128 to 141°).", "The crystal lies 96 meV per atom above another structure of this formula, one from the Materials Project in space group P4_2/mnm. That structure has a formation energy of −1.818 eV per atom and 9.3 Å³ per atom, and is listed with 6 atoms in its primitive cell. On its own mesh of k-points, that structure's gap is 2.5 eV in r²SCAN.", "No moments survive from a start with parallel spins.", "The band gap is indirect, from the zone-boundary point k = (0, 0.5, 0.5) to Γ. The least direct gap lies at Γ. Here k is in the reciprocal axes of the conventional cell."]}, "run_times": {"relaxation_and_ground_state": ["The learned potential PET-MAD, first guess at the structure, which DFT may not use (12 atoms): 12 s on 4 vCPUs (AMD EPYC).", "r²SCAN single point, 2 runs (12 atoms): 17 s (192 k-points) and 20 s (45 k-points, spin-polarised) on 4 vCPUs (AMD EPYC).", "r²SCAN relaxation (12 atoms, 45 k-points, 5 steps): 14 s on 4 vCPUs (AMD EPYC).", "r²SCAN single point with band energies, 2 runs (12 atoms, 45 k-points): 10 s (bands at 9 k-points) and 17 s (bands at 54 k-points) on 4 vCPUs (AMD EPYC).", "Together these used 6.0 vCPU-minutes."]}}